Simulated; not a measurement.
{"formula": "RuAs", "space_group": "Pnma", "property": "a calculation that gave no result", "of": {"calculation": "magnetocrystalline anisotropy", "settings": {"functional": "r2SCAN", "self-consistent": false}}, "method": {"name": "magnetocrystalline anisotropy, for the crystal as relaxed in r²SCAN", "program": "dft"}, "notes": ["The remaining notes are on the crystal's structure and ground state.", "r²SCAN can give a metal moments that are too large, or that the real one lacks, and can choose the wrong order."], "caution": "The crystal's structure or ground state is in some doubt; see the notes after the results.", "structure": {"cell": {"a": 5.734, "b": 3.344, "c": 6.347}, "sites": [["Ru", "4c", 0.0029, 0.25, 0.2044], ["As", "4c", 0.3036, 0.25, 0.9303]], "relaxed_in": "r²SCAN", "starting_structure": "a calculated one from the Materials Project"}, "ground_state": {"method": "r²SCAN", "program": "dft", "energy_above_hull_meV_per_atom": 32, "magnetic_order": "antiferromagnetic"}, "notes_on_the_results": {"notes": ["The anisotropy is not settled, since the spins' response to spin–orbit coupling could not be solved.", "The remaining notes are on the crystal's structure and ground state.", "The ground state leaves out spin–orbit coupling, which is strong on Ru, and can change or remove the moments, and with them the order and any gap."]}, "run_times": {"this_calculation": ["r²SCAN single point with force-theorem magnetic anisotropy, stopped by an error (8 atoms, 396 k-points, spin-polarised): 59 s on 16 vCPUs (AMD EPYC)."]}}